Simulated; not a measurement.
{"formula": "C14H19BrO4", "space_group": "P2_1", "property": "orbital make-up of the electronic states", "method": {"name": "r²SCAN+rVV10, with Löwdin's projections of the states", "program": "our DFT code", "known_error": "In our tests on 61 crystals, our DFT code and VASP agreed within 0.05 eV on a centre and 1 point on a share nine times in ten, but another choice of orbitals often changes a share by 10 to 60% of itself, and typically moves a centre by 0.1 eV, or by 0.3 for an early metal's d and 0.7 for a metal's p."}, "notes": ["Our DFT code projects the states on free atoms' orbitals, made orthogonal by Löwdin's method, and our own script averages over energy, so counts and shares are approximate.", "A shell's centre is the mean energy of the middle 80% of its filled states, over all its element's atoms, and its marks are the means around their 10% and 90% points. Its count includes its share of the bonds, so a formally empty shell has one too.", "What a shell has below the lowest energy that is counted, as in the 2s bands of N, O and F, is left out, so its count can be short.", "Energies are from the valence-band top, and states are counted down to −12 eV. A shell may have gaps between its marks, so its centre is a mean and needn't be a level. Weight in a distant band can pull a mark far out, and the centre too.", "The shares of the highest filled and the lowest empty state are means over any states that are degenerate with them. Those within 0.3 eV can differ, since a flatter band nearby can outweigh that state.", "The rest of the states lies in shells that aren't named, such as most elements' outer s, or in no orbital, as between the atoms.", "These states are calculated without spin–orbit coupling, which would split Br 4p.", "The remaining notes are on the crystal's structure and ground state.", "In a crystal of molecules, the gap in r²SCAN+rVV10 was typically 35 to 45% narrower than by G₀W₀ in our tests."], "structure": {"cell": {"a": 7.085, "b": 8.565, "c": 11.042, "beta": 105.15}, "sites": [["C", "2a", 0.0275, 0, 0.0489], ["C", "2a", 0.0479, 0.7268, 0.5413], ["C", "2a", 0.1137, 0.9895, 0.1891], ["C", "2a", 0.1678, 0.1964, 0.514], ["C", "2a", 0.1856, 0.0061, 0.9779], ["C", "2a", 0.2153, 0.1606, 0.6526], ["C", "2a", 0.2609, 0.117, 0.2383], ["C", "2a", 0.316, 0.3623, 0.2798], ["C", "2a", 0.3287, 0.137, 0.0229], ["C", "2a", 0.3595, 0.1149, 0.381], ["C", "2a", 0.3949, 0.2907, 0.4101], ["C", "2a", 0.3999, 0.5528, 0.8078], ["C", "2a", 0.4153, 0.1546, 0.1646], ["C", "2a", 0.4605, 0.3283, 0.2015], ["H", "2a", 0.0028, 0.9914, 0.2411], ["H", "2a", 0.0598, 0.6074, 0.9691], ["H", "2a", 0.0723, 0.4029, 0.9844], ["H", "2a", 0.0751, 0.7488, 0.6416], ["H", "2a", 0.0935, 0.8278, 0.4958], ["H", "2a", 0.1314, 0.6251, 0.5254], ["H", "2a", 0.1228, 0.0192, 0.8773], ["H", "2a", 0.1341, 0.0572, 0.6676], ["H", "2a", 0.1732, 0.2574, 0.7039], ["H", "2a", 0.2696, 0.8967, 0.9934], ["H", "2a", 0.2648, 0.482, 0.2805], ["H", "2a", 0.2994, 0.6036, 0.857], ["H", "2a", 0.327, 0.5508, 0.708], ["H", "2a", 0.3714, 0.1401, 0.69], ["H", "2a", 0.3881, 0.8452, 0.7449], ["H", "2a", 0.4341, 0.4022, 0.1182], ["H", "2a", 0.4306, 0.4329, 0.8398], ["H", "2a", 0.4897, 0.0417, 0.4059], ["H", "2a", 0.4529, 0.8225, 0.5467], ["O", "2a", 0.1524, 0.2625, 0.2238], ["O", "2a", 0.2302, 0.0668, 0.4516], ["O", "2a", 0.2799, 0.328, 0.4933], ["O", "2a", 0.3856, 0.2196, 0.9503], ["Br", "2a", 0.2403, 0.7835, 0.2334]], "relaxed_in": "r²SCAN+rVV10", "starting_structure": "a measured one from the Crystallography Open Database"}, "values": {"filled_shells": {"C 2p": {"electrons_per_atom": 2.7, "centre_eV": -4.87, "lower_mark_eV": -8.7, "upper_mark_eV": -2.2}, "H 1s": {"electrons_per_atom": 0.7, "centre_eV": -4.88, "lower_mark_eV": -9.2, "upper_mark_eV": -2.5}, "O 2p": {"electrons_per_atom": 4.5, "centre_eV": -3.61, "lower_mark_eV": -8.3, "upper_mark_eV": -0.4}, "Br 4p": {"electrons_per_atom": 5.1, "centre_eV": -1.89, "lower_mark_eV": -4.9, "upper_mark_eV": -1.2}}, "shares_within_0.3_eV_of_the_valence_band_top_percent": {"O 2p": 62, "C 2p": 30, "H 1s": 4, "the rest": 4}, "shares_within_0.3_eV_of_the_conduction_band_bottom_percent": {"C 2p": 54, "O 2p": 24, "H 1s": 8, "Br 4p": 5, "the rest": 10}, "shares_of_the_highest_filled_state_percent": {"O 2p": 64, "C 2p": 29, "H 1s": 4, "the rest": 4}, "shares_of_the_lowest_empty_state_percent": {"C 2p": 54, "O 2p": 25, "H 1s": 9, "Br 4p": 3, "the rest": 9}}, "ground_state": {"method": "r²SCAN+rVV10", "program": "our DFT code", "energy_above_hull_meV_per_atom": 185, "magnetic_order": "none"}, "notes_on_the_results": {"notes": ["The remaining notes are on the crystal's structure and ground state.", "Its volume ends 5% smaller than in the measured structure from which it began. The calculation leaves out thermal and zero-point expansion."]}, "run_times": {"this_property": ["Our DFT code, r²SCAN+rVV10 single point with density of states (76 atoms, 36 k-points, 336-point k-mesh for the density of states): 5.0 min on 16 vCPUs (AMD EPYC)."]}}